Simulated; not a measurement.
{"formula": "In2IrO6", "space_group": "Pnnm", "property": "electric field gradients and quadrupole couplings", "method": {"name": "r²SCAN", "program": "dft", "known_error": "These runs use the DFT code's usual PAW data, as the ground state did."}, "notes": ["The gradients are for atoms at rest. Vzz is the tensor's principal value of largest size. A coupling is the size of eQVzz/h, for the isotope's tabulated quadrupole moment Q (Stone, IAEA, INDC(NDS)-0833, 2021). A site's number counts its element's sites in the structure's order.", "Spin–orbit coupling is left out, which can move the gradients at and beside In and Ir. In our tests it moved some heavy elements' by next to nothing, and Bi's in Bi₂Se₃ by over half.", "The gradient at Ir depends on how its open d shell is filled, which spin–orbit coupling, left out here, can change. In our tests on four salts of Fe with nearly degenerate d orbitals, the splittings were mostly 1.6 to 3 times too large.", "The remaining notes are on the crystal's structure and ground state.", "The magnetic orders were compared without spin–orbit coupling, which is strong on Ir, and can change which is lowest.", "r²SCAN can choose the wrong magnetic order, or give one to a crystal that really has none."], "caution": "Some of these results are doubtful; see the notes after them.", "structure": {"cell": {"a": 5.049, "b": 5.38, "c": 8.784}, "sites": [["In", "4e", 0, 0, 0.2004], ["Ir", "2c", 0, 0.5, 0], ["O", "4g", 0.1915, 0.1994, 0], ["O", "8h", 0.2123, 0.6581, 0.1575]], "relaxed_in": "r²SCAN", "starting_structure": "a calculated one from the Alexandria database"}, "values": {"sites": {"In": {"Vzz_1e21_V_per_m2": 3.74, "asymmetry": 0.32, "isotope": "115In", "quadrupole_coupling_size_MHz": 69.9, "highest_NQR_line_MHz": 11.5}, "Ir": {"Vzz_1e21_V_per_m2": -22.1, "asymmetry": 0.08, "Vzz_axis": "towards a neighbouring O", "isotope": "191Ir", "quadrupole_coupling_size_MHz": 436, "highest_NQR_line_MHz": 218}, "O1": {"Vzz_1e21_V_per_m2": 3.29, "asymmetry": 0.79, "isotope": "17O", "quadrupole_coupling_size_MHz": 2.03, "highest_NQR_line_MHz": 0.557}, "O2": {"Vzz_1e21_V_per_m2": -8.73, "asymmetry": 0.93, "isotope": "17O", "quadrupole_coupling_size_MHz": 5.41, "highest_NQR_line_MHz": 1.45}}}, "ground_state": {"method": "r²SCAN", "program": "dft", "energy_above_hull_meV_per_atom": 86, "magnetic_order": "antiferromagnetic"}, "notes_on_the_results": {"notes": ["Among the atoms of Ir, Vzz lies along 2 different directions.", "By Löwdin's projections in the DFT code, Ir's d orbitals hold 6.52 electrons, and dxy + dx²−y² − (dxz + dyz)/2 − dz² is +0.03, with z along the axis of Vzz. These counts move charge from anions to cations, so they compare only between sites with like neighbours, and to about 0.03 electron. A positive imbalance makes Vzz more positive, but uneven p orbitals, which aren't counted, often outweigh it.", "The gradient at Ir is less sure than the known error says.", "The gradients are those of the magnetic state, whose order, uneven filling of the orbitals or slight distortion can give a site a gradient or an asymmetry that the structure's symmetry forbids. Where it makes a site's atoms differ, the largest is given. Vzz runs from +3.50 to +3.74 at In. An NQR line leaves out the hyperfine field of that order, which would split it.", "Where the asymmetry is near 1, Vzz's sign and axis say little.", "The remaining notes are on the crystal's structure and ground state.", "Without a U, the gap in r²SCAN of a compound with moments on an open d shell can be several times too narrow."]}, "run_times": {"this_property": ["r²SCAN single point with electric field gradients (36 atoms, 90 k-points, spin-polarised): 33 s on 16 vCPUs (Intel Xeon).", "r²SCAN single point (36 atoms, 90 k-points, spin-polarised): 50 s on 16 vCPUs (AMD EPYC).", "Together these used 22 vCPU-minutes."]}}